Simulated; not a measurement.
{"material": "amorphous Si₁O₁.₇₁N₀.₁₉ on SiGe₃", "family": "amorphous insulators on silicon, germanium and other cubic channels", "design": {"channel": "SiGe3", "host": "Si", "guest": null, "share": 0.1, "nitrogen": 0.1}, "what": "band alignment of amorphous Si₁O₁.₇₁N₀.₁₉ and SiGe₃(001), as the mean of 10 stacks", "method": "A stack is periodic, with two abrupt interfaces on SiGe₃(001), and has no native oxide, interlayer, hydrogen or fixed charge. The insulator has just enough extra anions to take the electrons of the faces' cut bonds. The channel is an unstrained, ordered cell of eight atoms, and not a random alloy. The insulator was melted and quenched between the faces by the learned potential PET-MAD, with every mass set to 25 u, under restraints that keep the channel whole, its back bonds free of anions, the anions apart and the film unpolarised. Then r²SCAN relaxed it for up to about eight steps at one k-point, with the channel's inner planes held, and lined up the two sides by the potentials at their atoms. The insulator's edges are medians over 6 cells of the glass alone, which PET-MAD quenched and r²SCAN relaxed. They are from PBE0 with 1/ε∞ of exact exchange, in one snapshot of PET-MAD's zero-point and 300 K vibrations. The channel's edges are HSE06's at r²SCAN's lattice, with the valence edge raised as spin–orbit coupling raises r²SCAN's. The code is our DFT code, but for the channel's lattice and spin–orbit shift and the glass's ε∞, which are VASP's. The optical permittivity is from r²SCAN in VASP.", "check_against_measurements": {"summary": "This method failed its check, against internal photoemission from one group on 12 channels and photoemission from seven groups on silicon. Between channels, a change in the insulator's conduction edge over the channel's valence edge was 0.68 eV off (root mean square), where 0.5 was allowed and predicting no change gives 0.70. A change of insulator was 0.69 eV off for electrons, against 0.64, and 0.87 for holes, against 0.92. Without silica, both were about twice as far off as predicting no change. Against internal photoemission, the conduction edges of insulators other than silica lay 0.5 eV too low on silicon, on average, and 0.5 eV too high on germanium. Barriers for holes were 0.7 eV too high on average, and Al₂O₃'s and HfO₂'s on silicon 0.9 to 2.3 eV too high. Nine of the alloy channels weren't compared, SiGe among them. The channel's gap, which the barrier for electrons subtracts, is unchecked, as are the density, the permittivity and the bonds.", "properties": {}}, "caveats": ["The potential feels no long-range field, and it sets where the ions near the interface end up, and so the interface's dipole. Melting eight pairs again in r²SCAN moved their mean barriers by up to 0.7 eV, and the standard errors leave that out.", "A stack has a gap if r²SCAN gives it over 0.3 eV at its one k-point. The others are averaged in, and the mean is unsound if they are the majority.", "By our own rule, a cell is partly crystallised if its cations' strongest Bragg peak is over half a perfect crystal's. Glassy ones have 0.15 to 0.4 of it, and some lie between.", "The hybrid's gaps of these glasses can miss those of real films by about 2 eV either way. Silica's is 9.9 eV against a measured 8.9 (Afanas'ev and Stesmans, 2000)."], "percent_of_stacks_with_a_gap": 30.0, "channel_gap_ev": 0.817, "values": {"electron_barrier_ev": null, "hole_barrier_ev": null, "insulator_gap_ev": 8.546, "density_g_cm3": 2.292, "optical_permittivity": 2.27}, "standard_errors_of_sampling": {"electron_barrier_ev": 0.153, "hole_barrier_ev": 0.221, "insulator_gap_ev": 0.257, "density_g_cm3": 0.049, "optical_permittivity": 0.028}, "standard_deviation_between_stacks_ev": 0.405, "with_the_glass_edges_from": {"r2scan": {"electron_barrier_ev": null, "hole_barrier_ev": null}, "hse06": {"electron_barrier_ev": null, "hole_barrier_ev": null}, "dielectric_dependent_pbe0_at_rest": {"electron_barrier_ev": null, "hole_barrier_ev": null}}, "partly_crystallised_but_counted_with_the_rest": {"stacks": "0 of 10", "cells_of_the_glass": "0 of 6"}, "definitions": "The barrier for holes is the channel's valence edge less the insulator's, and that for electrons is the insulator's conduction edge less the channel's. By our own rule, the glass's valence edge passes over one filled level for every 20 anions, which in oxides usually puts it 0.2 to 0.7 eV under the highest, and with nitrogen can put it further. Its conduction edge passes over up to as many empty levels that are spread over fewer than ten atoms.", "notes_on_the_results": {"why_null": "Most of this design's stacks have no gap, so charge can cross their interfaces and pin the line-up. The mean barriers are left null, as are those of each stack with no gap."}, "run_times": ["r²SCAN and HSE06 on the channel's crystal in our DFT code (8 atoms): 227 s on 16 vCPUs (AMD EPYC).", "melt, quench and vibrations of the glass with PET-MAD, 6 runs (119 atoms): 1,652 to 2,579 s each on 4 vCPUs (AMD EPYC).", "r²SCAN relaxation of the glass in our DFT code, 6 runs (119 atoms): 101 to 241 s each on 16 vCPUs (AMD EPYC, Intel Xeon).", "levels of the glass in our DFT code, once with HSE06 and twice with dielectric-dependent PBE0, 6 runs (119 atoms): 208 to 285 s each on 16 vCPUs (AMD EPYC).", "melt and quench of the insulator on the channel with PET-MAD, 10 runs (243 atoms): 519 to 1,297 s each on 16 vCPUs (AMD EPYC, Intel Xeon).", "r²SCAN relaxation of the stack in our DFT code, 10 runs (243 atoms): 213 to 541 s each on 16 vCPUs (AMD EPYC, Intel Xeon)."]}